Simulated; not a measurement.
{"material": "amorphous SiO₂/largely crystalline HfO₂ with an oxide layer of 75% La and 25% Hg", "family": "dipole layers between amorphous silica and largely crystalline hafnia", "design": {"dopant": "La", "codopant": "Hg", "share": 25}, "added_cations_1e14_per_cm2": {"Hg": 1.81, "La": 5.44}, "method": "Learned potentials made this structure. NEP89 quenched the two films, and PET-MAD relaxed them, and then, with every mass set to 25 u, melted the middle of the stack at 5000 K, held it at 3200 K for 4.5 ps, cooled it to 1400 K in 9 ps and then to 100 K, and relaxed it. r²SCAN at 500 eV (PAW, Γ point, dipole correction) then relaxed it for up to 12 steps, towards 0.12 eV/Å. Atoms tagged 0 stayed where the potentials put them, and those tagged 2 moved as one body. The undoped stacks' and crystalline oxides' values were calculated beforehand in the DFT code, with the same PAW files. A threshold shift is the vacuum step of a blank, which is the same stack with a layer of HfO₂, less this stack's.", "check_against_measurements": "This method missed its check: for six elements, differences between mean shifts were 0.32 V off, where 0.25 was allowed and predicting no change gives 0.44. That supports a large change's direction, and not its size. The other quantities are unchecked. No measured shift was compared for Hg.", "limits": "There is no silicon channel, gate metal or fixed charge, and the layer was put at the interface by hand. The potentials have no explicit long-range electrostatics. PET-MAD's energies favour large dipoles more than r²SCAN's do, so it probably exaggerates differences between layers. The slab's free faces can set its gap. The melt's height is fixed by an assumed volume for each oxide, which the added thickness mostly repeats.", "note": "This is one small glass. Its step scatters from glass to glass by 0.6 to 1.2 V, depending on the layer, so only the mean of many is a prediction. A state's shares are as the DFT code divides it among the atoms, and another division would give other shares.", "zero_of_the_shifts": "The blank only adds HfO₂ to HfO₂, which should shift nothing, yet its vacuum step lies 0.26 ± 0.05 V from that of the stack with no layer, for an unknown cause. So the zero of these shifts is unsure by about that much, and those from the blank were mostly more negative than the measured ones.", "threshold_shift_of_all_cells_V": {"mean": -0.756, "standard_error": 0.068, "cells": 102, "mean_from_the_stack_with_no_layer": -0.483}, "left_out_of_the_mean_because": "the gap was under 0.2 eV", "r2SCAN": {"vacuum_step_hafnia_less_silica_eV": -0.704, "slab_gap_eV": 0.027, "highest_filled_state_shares": {"O": 0.94, "Si": 0.01, "Hf": 0.02, "Hg": 0.02, "La": 0.02}, "lowest_empty_state_shares": {"O": 0.82, "Si": 0.01, "Hf": 0.02, "Hg": 0.13, "La": 0.02}, "threshold_shift_V": -1.087, "largest_force_left_eV_per_angstrom": 0.117, "dopants": {"Hg": {"effective_coordination_number": 1.43, "oxygen_bond_angstrom": 2.173, "share_of_its_oxygens_on_Si": 0.33, "share_of_its_oxygens_on_Hf": 0.33}, "La": {"effective_coordination_number": 5.53, "oxygen_bond_angstrom": 2.431, "share_of_its_oxygens_on_Si": 0.31, "share_of_its_oxygens_on_Hf": 0.62}}, "Si_O_Si_bridges": 44, "oxygens_on_one_Si": 8, "O_O_bonds": 0}, "structure_from_the_learned_potentials": {"cell_angstrom": [10.5, 10.5, 30.0], "elements": "O O Si O Si O Si O O O O Si O Si O O Si O O O O O O Si O O O O Si O O O Si Si Si O O Si O O Si O Si O O Si Si O O Si O Si Si O Si Si O O O O O O O O O O O Si O O Si Si Hf O O Hf O Hf Hf O O O O O O Hf O Hf O O O O O Hf Hf O Hf Hf O O Hf Hf O O Hf Hf Hf O O Hf O Hf O O O O O O Hf Hf O O O Hf O Hf O O O O O O O O O O O O Hf O O O Hf Hf O Hg La O O La La O O O O La O O O O La La Hg", "tags": "1110001100010010101011111100111101111010010011000101000010111001101101012222221122122222112122221221112112112121112222121212112111211111211211211111111111111111111", "positions_angstrom": [[6.655, 3.03, 10.644], [2.835, 5.228, 10.203], [1.517, 5.84, 10.865], [10.055, 2.446, 9.251], [4.059, 4.326, 6.301], [10.076, 6.903, 8.093], [3.192, 6.611, 13.172], [7.654, 0.823, 15.122], [9.13, 8.247, 6.215], [6.52, 6.773, 8.056], [8.006, 0.011, 6.147], [5.292, 8.141, 11.533], [5.602, 4.932, 6.236], [1.937, 6.441, 5.994], [1.203, 7.227, 10.05], [5.473, 0.71, 6.884], [5.428, 4.72, 14.297], [7.048, 4.171, 8.288], [6.442, 5.843, 14.825], [9.766, 10.467, 8.0], [9.047, 0.497, 10.557], [5.404, 8.081, 9.936], [3.915, 7.523, 12.015], [3.156, 1.68, 9.757], [5.304, 5.181, 9.837], [9.046, 6.885, 12.526], [3.003, 5.303, 5.455], [2.064, 6.485, 7.619], [9.105, 1.28, 12.0], [6.389, 3.923, 13.154], [4.153, 2.944, 9.802], [4.112, 5.314, 13.499], [3.913, 1.186, 6.728], [7.986, 6.783, 11.385], [6.737, 4.421, 9.868], [5.506, 9.697, 11.992], [1.802, 6.098, 12.432], [9.46, 9.825, 6.51], [7.783, 5.337, 10.672], [7.665, 1.368, 8.341], [1.809, 9.397, 6.251], [8.064, 7.818, 10.088], [6.841, 5.403, 7.233], [6.835, 9.361, 8.26], [7.601, 1.632, 12.451], [0.367, 3.045, 10.51], [6.793, 7.977, 9.115], [0.389, 10.054, 5.726], [3.007, 0.001, 6.018], [4.341, 0.352, 12.239], [3.948, 2.685, 6.009], [3.934, 4.48, 9.36], [1.074, 7.456, 8.454], [0.328, 6.162, 5.688], [9.141, 1.09, 9.016], [9.542, 6.713, 6.566], [3.548, 10.428, 13.547], [3.537, 4.511, 7.782], [3.573, 0.494, 10.776], [5.034, 1.802, 12.45], [0.416, 4.661, 10.601], [3.166, 1.264, 8.173], [1.465, 8.93, 7.814], [2.836, 3.627, 19.005], [6.583, 7.34, 12.126], [2.218, 7.992, 5.489], [9.553, 0.424, 13.301], [6.378, 2.636, 12.191], [8.254, 5.712, 6.453], [1.78, 2.294, 10.349], [6.946, 0.243, 7.39], [9.213, 1.198, 14.868], [9.794, 8.762, 24.107], [2.79, 2.265, 22.538], [8.039, 4.669, 24.534], [8.043, 0.854, 23.019], [9.788, 2.267, 22.536], [4.541, 0.854, 23.022], [4.526, 4.894, 19.373], [7.994, 1.041, 20.922], [2.791, 7.512, 22.522], [1.042, 9.906, 24.539], [5.857, 8.748, 14.796], [8.045, 9.911, 24.54], [9.792, 4.985, 22.719], [6.293, 8.763, 24.111], [6.291, 10.239, 22.73], [1.044, 6.1, 23.002], [4.349, 8.143, 16.967], [2.301, 8.752, 18.714], [4.539, 9.91, 24.545], [4.654, 1.039, 20.865], [9.797, 7.513, 22.519], [2.793, 3.518, 24.12], [6.292, 3.521, 24.115], [8.04, 2.225, 24.491], [3.045, 2.184, 20.382], [9.79, 3.519, 24.118], [9.794, 10.239, 22.723], [10.1, 8.945, 18.795], [4.188, 9.612, 18.315], [8.07, 5.003, 18.997], [4.543, 2.223, 24.495], [4.617, 3.541, 20.828], [6.217, 7.741, 20.361], [1.042, 0.854, 23.018], [8.093, 10.079, 18.826], [0.989, 6.333, 20.783], [1.042, 7.464, 24.478], [9.769, 7.612, 20.383], [1.042, 4.663, 24.535], [9.563, 2.302, 20.397], [9.917, 3.777, 19.106], [4.553, 6.291, 20.93], [6.292, 4.986, 22.714], [8.045, 7.47, 24.473], [6.287, 2.265, 22.535], [2.794, 4.983, 22.721], [2.718, 7.579, 20.367], [8.043, 6.103, 23.0], [5.985, 3.628, 18.642], [4.544, 4.667, 24.536], [8.075, 6.301, 20.866], [2.792, 8.761, 24.11], [1.032, 8.958, 20.932], [3.891, 9.159, 15.229], [1.038, 2.22, 24.492], [6.252, 6.254, 18.942], [8.037, 8.798, 20.43], [9.804, 0.894, 18.989], [6.294, 7.516, 22.521], [4.591, 0.276, 16.65], [1.065, 1.422, 20.848], [7.881, 3.546, 20.496], [2.119, 9.684, 16.12], [9.539, 6.436, 18.735], [4.546, 7.469, 24.473], [3.06, 6.236, 18.861], [6.294, 2.288, 20.298], [2.792, 10.237, 22.726], [0.509, 5.487, 16.004], [6.188, 9.016, 18.712], [4.542, 6.102, 23.0], [1.045, 10.252, 19.453], [2.93, 7.535, 14.435], [2.032, 1.228, 15.699], [6.638, 7.417, 16.708], [10.172, 0.286, 15.778], [7.984, 4.999, 17.014], [6.113, 2.011, 16.521], [10.455, 8.577, 16.451], [6.796, 1.155, 18.632], [8.775, 7.532, 15.21], [10.082, 2.565, 11.841], [2.82, 0.731, 18.959], [7.776, 9.003, 13.799], [4.384, 8.75, 20.32], [8.188, 9.221, 17.088], [4.983, 3.666, 15.412], [9.47, 2.786, 14.811], [8.857, 5.177, 14.847], [1.057, 5.177, 18.343], [1.448, 3.676, 15.466]]}, "structure_after_r2SCAN": {"cell_angstrom": [10.5, 10.5, 30.0], "elements": "O O Si O Si O Si O O O O Si O Si O O Si O O O O O O Si O O O O Si O O O Si Si Si O O Si O O Si O Si O O Si Si O O Si O Si Si O Si Si O O O O O O O O O O O Si O O Si Si Hf O O Hf O Hf Hf O O O O O O Hf O Hf O O O O O Hf Hf O Hf Hf O O Hf Hf O O Hf Hf Hf O O Hf O Hf O O O O O O Hf Hf O O O Hf O Hf O O O O O O O O O O O O Hf O O O Hf Hf O Hg La O O La La O O O O La O O O O La La Hg", "tags": "1110001100010010101011111100111101111010010011000101000010111001101101012222221122122222112122221221112112112121112222121212112111211111211211211111111111111111111", "positions_angstrom": [[6.653, 2.97, 10.615], [2.828, 5.211, 10.197], [1.502, 5.816, 10.84], [10.055, 2.446, 9.251], [4.059, 4.326, 6.301], [10.076, 6.903, 8.093], [3.167, 6.515, 13.126], [7.586, 0.69, 15.049], [9.13, 8.247, 6.215], [6.52, 6.773, 8.056], [8.006, 0.011, 6.147], [5.237, 8.065, 11.499], [5.602, 4.932, 6.236], [1.937, 6.441, 5.994], [1.198, 7.217, 10.052], [5.473, 0.71, 6.884], [5.355, 4.583, 14.241], [7.048, 4.171, 8.288], [6.344, 5.686, 14.874], [9.766, 10.467, 8.0], [9.066, 0.481, 10.554], [5.382, 8.067, 9.909], [3.852, 7.452, 11.967], [3.165, 1.665, 9.756], [5.307, 5.157, 9.854], [8.954, 6.813, 12.574], [3.003, 5.303, 5.455], [2.064, 6.485, 7.619], [9.147, 1.25, 11.996], [6.376, 3.868, 13.114], [4.16, 2.929, 9.81], [4.087, 5.207, 13.411], [3.913, 1.186, 6.728], [7.93, 6.716, 11.391], [6.728, 4.379, 9.863], [5.472, 9.608, 12.005], [1.756, 6.034, 12.424], [9.46, 9.825, 6.51], [7.792, 5.273, 10.675], [7.665, 1.368, 8.341], [1.809, 9.397, 6.251], [8.032, 7.788, 10.13], [6.841, 5.403, 7.233], [6.835, 9.361, 8.26], [7.655, 1.629, 12.452], [0.381, 3.026, 10.503], [6.793, 7.977, 9.115], [0.389, 10.054, 5.726], [3.007, 0.001, 6.018], [4.326, 0.288, 12.232], [3.948, 2.685, 6.009], [3.934, 4.464, 9.36], [1.074, 7.456, 8.454], [0.328, 6.162, 5.688], [9.141, 1.09, 9.016], [9.542, 6.713, 6.566], [3.508, 10.361, 13.534], [3.537, 4.511, 7.782], [3.577, 0.465, 10.771], [5.076, 1.705, 12.457], [0.4, 4.641, 10.58], [3.166, 1.264, 8.173], [1.465, 8.93, 7.814], [2.815, 3.47, 18.992], [6.502, 7.229, 12.108], [2.218, 7.992, 5.489], [9.574, 0.38, 13.309], [6.391, 2.569, 12.159], [8.254, 5.712, 6.453], [1.791, 2.279, 10.345], [6.946, 0.243, 7.39], [9.13, 1.115, 14.829], [9.79, 8.54, 24.065], [2.786, 2.043, 22.496], [8.035, 4.447, 24.492], [8.039, 0.633, 22.977], [9.785, 2.045, 22.493], [4.537, 0.633, 22.98], [4.509, 4.732, 19.334], [7.985, 0.847, 20.834], [2.787, 7.29, 22.48], [1.038, 9.685, 24.497], [5.777, 8.639, 14.787], [8.041, 9.689, 24.498], [9.789, 4.763, 22.677], [6.289, 8.542, 24.069], [6.287, 10.017, 22.688], [1.04, 5.878, 22.96], [4.28, 8.091, 16.964], [2.297, 8.626, 18.692], [4.535, 9.688, 24.502], [4.637, 0.846, 20.795], [9.793, 7.291, 22.477], [2.789, 3.296, 24.078], [6.288, 3.299, 24.073], [8.036, 2.003, 24.449], [3.029, 2.018, 20.366], [9.787, 3.297, 24.075], [9.79, 10.017, 22.681], [10.045, 8.829, 18.791], [4.164, 9.523, 18.364], [8.071, 4.853, 19.009], [4.54, 2.001, 24.453], [4.619, 3.366, 20.777], [6.213, 7.54, 20.354], [1.038, 0.632, 22.975], [8.073, 9.98, 18.924], [0.991, 6.142, 20.7], [1.038, 7.242, 24.436], [9.776, 7.436, 20.355], [1.039, 4.441, 24.493], [9.562, 2.158, 20.379], [9.903, 3.66, 19.115], [4.544, 6.11, 20.88], [6.288, 4.764, 22.672], [8.041, 7.248, 24.431], [6.284, 2.043, 22.493], [2.79, 4.761, 22.679], [2.699, 7.4, 20.337], [8.039, 5.882, 22.958], [5.983, 3.484, 18.57], [4.54, 4.445, 24.494], [8.087, 6.099, 20.793], [2.788, 8.539, 24.068], [1.019, 8.768, 20.888], [3.816, 9.052, 15.207], [1.034, 1.998, 24.45], [6.242, 6.091, 18.908], [8.023, 8.605, 20.432], [9.782, 0.782, 18.942], [6.29, 7.294, 22.479], [4.43, 0.173, 16.613], [1.05, 1.238, 20.806], [7.857, 3.366, 20.453], [1.926, 9.461, 15.967], [9.549, 6.312, 18.65], [4.542, 7.248, 24.431], [3.061, 6.086, 18.801], [6.267, 2.12, 20.278], [2.788, 10.016, 22.684], [0.425, 5.38, 15.935], [6.19, 8.858, 18.697], [4.539, 5.88, 22.958], [1.023, 10.101, 19.438], [2.957, 7.39, 14.428], [1.804, 1.008, 15.583], [6.559, 7.304, 16.714], [10.031, 0.192, 15.844], [7.983, 4.929, 16.977], [6.022, 1.875, 16.506], [10.382, 8.296, 16.517], [6.671, 0.966, 18.606], [8.649, 7.455, 15.24], [10.135, 2.524, 11.856], [2.786, 0.592, 18.923], [7.681, 8.939, 13.764], [4.395, 8.571, 20.276], [8.093, 9.184, 17.1], [4.89, 3.496, 15.314], [9.35, 2.7, 14.82], [8.778, 5.106, 14.749], [1.064, 4.995, 18.296], [1.314, 3.53, 15.366]]}, "run_times": ["melt and quench of 2 cells with the learned potential PET-MAD, 64 runs (163 atoms): 2,840 to 6,545 s each on 4 vCPUs (AMD EPYC, Intel Xeon).", "r²SCAN relaxation, 112 runs (163 atoms): 130 to 1,193 s each on 16 vCPUs (AMD EPYC, Intel Xeon).", "HSE06 single point, 4 runs (163 atoms): 837 to 1,008 s each on 16 vCPUs (Intel Xeon)."]}